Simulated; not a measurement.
{"formula": "Tl2NbO3F", "space_group": "I4mm", "property": "band gap", "method": {"name": "HSE06, without phonons or spin–orbit coupling, but for the values that name the coupling", "program": "dft", "known_error": "In our tests on 25 oxides of early transition metals to which it gave 2 to 4 eV, HSE06 missed the measured gap, mostly an edge of absorption, by 0.4 eV on average, and was usually too wide."}, "notes": ["HSE06's band edges were sought on its k-mesh, at points where the ground state's bands lie at or near their edges, and where its own levels pointed to a narrower gap. So a place that symmetry doesn't fix is usually taken from those bands, and is only rough.", "The change that spin–orbit coupling makes to the gap is from HSE06 made self-consistent with it.", "In our tests on five halides of Tl or Pb, HSE06's gap with the coupling was 0.4 to 1.0 eV narrower than the measured one.", "Coordinates of k are in the reciprocal axes of the conventional cell."], "structure": {"cell": {"a": 3.941, "c": 14.914}, "sites": [["Tl", "2a", 0, 0, 0], ["Tl", "2a", 0, 0, 0.3163], ["Nb", "2a", 0, 0, 0.6557], ["O", "2a", 0, 0, 0.7775], ["O", "4b", 0, 0.5, 0.1378], ["F", "2a", 0, 0, 0.5071]], "relaxed_in": "r²SCAN+rVV10", "starting_structure": "a calculated one, made by putting other elements into a structure from the Materials Project or the Crystallography Open Database and relaxing it with the learned potential PET-OMat"}, "values": {"band_gap_eV": 2.8, "gap_type": "indirect", "valence_top_at": "near k = (0.43, 0, 0.91)", "conduction_bottom_at": "Γ", "least_direct_gap_eV": 3.47, "least_direct_gap_at": "Γ", "band_gap_with_spin_orbit_eV": 2.78, "least_direct_gap_with_spin_orbit_eV": 3.45}, "ground_state": {"method": "r²SCAN+rVV10", "program": "dft", "energy_above_hull_meV_per_atom": 0, "band_gap_eV": 2.14, "band_gap_with_spin_orbit_eV": 2.12, "magnetic_order": "none"}, "run_times": {"this_property": ["HSE06 single point with band energies, 2 runs (7 atoms): 9 s (75 k-points, bands at 1 k-point) and 12 s (72 k-points, bands at 3 k-points) on 16 vCPUs (Intel Xeon).", "HSE06+SOC single point with band energies (7 atoms, 75 k-points, bands at 1 k-point): 31 s on 16 vCPUs (AMD EPYC).", "Together these used 14 vCPU-minutes."]}}